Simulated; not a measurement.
{"film": "hydrogenated amorphous carbon (a-C:H) with 36% H", "guest": "Cs", "method": "Plane-wave PAW DFT in our DFT code, at Γ, in fixed periodic cells with one added atom of the guest. Many starts were proposed by a learned potential, and r²SCAN found every structure here, with a cutoff of 330 eV, coarse grids and a held total spin. Energies are single points at those structures, with a free spin and the program's search for lower electronic states, in r²SCAN, r²SCAN+rVV10 and PBEsol at 570 eV, and in HSE06 and DD-PBE0 at 510 eV. (The cutoffs are smooth, and the program's warnings quote their upper ends, 10% higher.) Another method may prefer another site, spin or path than r²SCAN's. DD-PBE0 is PBE0 with 1/ε∞ of exact exchange, here 0.27. A full shell with a wide gap was tested for a magnetic state only in r²SCAN. There is no spin–orbit coupling, and no thermal or zero-point term. A cell's highest filled and lowest empty Kohn–Sham levels are given where they lie at the guest, shifted for its images, which can put them outside the gap.", "cells": "The film is modelled by 5 periodic cells, with no surface, which were chosen from 12 for a low energy and a wide gap. Each was built from chosen groups, with no dangling bond, by Wooten, Winer and Weaire's bond switching on our own rough springs, at a chosen 1.75 g/cm³, so its chemistry is assumed, and a deposited film has more defects. The learned potential PET-MAD-S 1.6 then relaxed each, with or without a brief anneal, and kept whichever of 20 or more local disturbances lowered it, and r²SCAN+rVV10 relaxed it to zero stress. This record uses 2 of them.", "check_against_measurements": "We found no measured energy of solution or charge level to check these against. Ten ions' bonds in silica, two silicate glasses and As₂Se₃ were a mean of 3.7% from those in X-ray absorption, and mostly too long, which missed our mark of 3%. The measured ions have compensating charges nearby, which these lack, and six are in a glass of another composition.", "known_errors": "Cells scatter by a median 0.14 eV, and in 10 trials another seed's first search moved the stablest energy by a mean of 0.15 eV (each about 6% of a typical one), and at worst by 0.65 eV. In cells four times as large, 9 energies at charge +1 moved by a mean of 0.02 eV (about 1%), 16 at +2 by 0.10 eV (2%), and 10 at higher charges by 0.25 eV (5%), and at worst by 0.53 eV. About a tenth of charged sites have a potential that is centred away from the guest, and can be further off. VASP's r²SCAN, at the same structures, differed from 21 energies of solution by a mean of 0.04 eV (1.5%). A search twice as hard found a site over 0.1 eV lower for 16 of 81 charges, and ended that much higher for 3. Real films have rarer and deeper sites, and other defects, than a few small cells do, and their density may differ.", "film_alone": {"atoms_in_a_cell": {"C": 96, "H": 54}, "density_g_per_cm3": 1.75, "r²SCAN_permittivity_at_Γ_as_a_median_of_three_cells": {"static": 3.82, "optical": 3.73}, "gap_at_Γ_eV": {"r²SCAN": 2.42, "r²SCAN+rVV10": 2.41, "PBEsol": 2.22, "HSE06": 3.15, "DD-PBE0": 4.03}}, "definitions": "An energy of solution is that of moving one atom from its own crystal (bcc Cs, relaxed in each semilocal method on a dense mesh), or from the vacuum, to the lowest site found in a cell. Any electrons go to or from the middle of that method's gap. A real contact sets another Fermi level, and each eV higher adds the charge × 1 eV, so a negative energy needn't mean that the metal dissolves. A charge is the whole cell's, and needn't be the guest's oxidation state. Its images are corrected by Kumagai and Oba's scheme. Charges from 0 to +1 were tried. A learned potential relaxed over 100 starts in a cell, in its voids and its bonds, and at each charge r²SCAN relaxed the lowest few and some others. The guest replaces no atom, so a slow reaction with the film could end lower. A charge has values only if r²SCAN leaves no loose electron, hole or spin in the film in at least half of the cells, though the film's own bonds may take up or give a pair of electrons. A level under 0 or over the gap lies in a band. Two of the film's atoms count as bonded up to 0.33 Å over their covalent radii's sum, unless both are Si, Ge, B or P and they share two or more N, O or C neighbours. A bond is listed as broken or made only if their distance also changes by over 0.5 Å, and a metal's contacts with metals, Si or Ge aren't listed.", "stablest_charge_at_mid-gap": {"r²SCAN": "+1", "r²SCAN+rVV10": "+1", "PBEsol": "+1", "HSE06": "+1", "DD-PBE0": "+1"}, "its_mean_energy_of_solution_eV": {"from_its_crystal": {"r²SCAN": -0.6, "r²SCAN+rVV10": -0.95, "PBEsol": -0.48}, "from_the_free_atom": {"r²SCAN": -1.28, "r²SCAN+rVV10": -1.72, "PBEsol": -1.25, "HSE06": -0.93, "DD-PBE0": -0.97}}, "references'_moments_μB": {"the_free_atom": 1.0}, "mean_charge_levels_over_the_valence_edge_eV": {"r²SCAN": {"+1/0": 1.68}, "r²SCAN+rVV10": {"+1/0": 1.66}, "PBEsol": {"+1/0": 1.57}, "HSE06": {"+1/0": 2.16}, "DD-PBE0": {"+1/0": 2.61}}, "methods_agree_on": {"the_stablest_charge": true, "the_sign_from_its_crystal": true, "the_sign_from_the_free_atom": true}, "by_charge": {"0": {"mean_from_its_crystal_eV": {"r²SCAN": -0.13, "r²SCAN+rVV10": -0.49, "PBEsol": -0.01}, "mean_from_the_free_atom_eV": {"r²SCAN": -0.8, "r²SCAN+rVV10": -1.26, "PBEsol": -0.79, "HSE06": -0.35, "DD-PBE0": -0.37}, "r²SCAN_lowest_sites": {"cell 1": {"from_its_crystal_eV": 0.41, "film's_bonds_changed": {"broken": {"C–H": 1}, "made": {"C–H": 1}}, "neighbours_Å": "H 2.73, H 2.77, H 2.79, H 2.83, H 2.90, H 2.93, H 2.96, H 2.99, H 3.07, C 3.09, C 3.30, C 3.32", "guest's_Bader_charge_e": 0.81, "cell's_moment_μB": 1.0, "guest's_Hirshfeld_moment_μB": 0.05, "highest_filled_level": {"over_the_film's_valence_edge_eV": 2.36, "share_on_the_guest": 0.02}, "atoms_within_3.6_Å_of_the_guest_xyz": "H -1.57 1.52 -1.63; H 0.57 -0.50 -2.67; H 2.06 -1.48 1.17; H -2.08 -1.31 -1.41; H -1.65 2.35 0.38; H -0.65 -1.70 2.30; H -0.14 -2.85 0.79; H -0.01 1.29 -2.70; H -0.98 -0.94 -2.71; H 2.06 0.29 -2.21; H 0.28 2.22 2.10; C 0.59 0.29 3.02; C -0.07 1.44 2.76; C -2.57 1.11 -1.62; C -2.59 0.99 1.79; C -2.79 -0.39 1.76; C 1.62 -0.44 -2.91; C 2.55 -0.99 2.00; C -2.02 -1.15 -2.49; C -2.68 2.01 0.70; H 2.27 2.30 1.15; C 1.94 -0.15 2.85"}, "cell 2": {"from_its_crystal_eV": -0.66, "film's_bonds_changed": {"broken": {"C–H": 1}, "made": {"C–H": 1}}, "neighbours_Å": "H 2.69, H 2.85, H 2.92, C 3.12, C 3.13, H 3.15, C 3.31", "guest's_Bader_charge_e": 0.83, "cell's_moment_μB": 1.0, "guest's_Hirshfeld_moment_μB": 0.02, "atoms_within_3.6_Å_of_the_guest_xyz": "H 0.93 -2.47 0.52; H -0.57 2.78 0.27; H 0.74 2.18 -1.79; C -2.64 -1.65 0.09; C -2.01 -2.04 1.26; H -1.62 1.59 -2.18; H 2.53 -1.66 0.88; H -0.54 -3.00 -0.94; C -3.23 -0.35 0.30; C -2.18 -1.06 2.21; C -2.86 0.07 1.65; H 3.21 1.13 -0.60; C 1.41 -1.64 2.75; H 2.20 -0.76 -2.70"}}}, "+1": {"mean_from_its_crystal_eV": {"r²SCAN": -0.6, "r²SCAN+rVV10": -0.95, "PBEsol": -0.48}, "mean_from_the_free_atom_eV": {"r²SCAN": -1.28, "r²SCAN+rVV10": -1.72, "PBEsol": -1.25, "HSE06": -0.93, "DD-PBE0": -0.97}, "r²SCAN_lowest_sites": {"cell 1": {"from_its_crystal_eV": -0.28, "charge_correction_in_that_eV": 0.6, "film's_bonds_changed": {"broken": {"C–H": 1}, "made": {"C–H": 1}}, "neighbours_Å": "H 2.71, H 2.72, H 2.76, H 2.85, H 2.91, H 2.92, H 2.94, H 2.98, H 3.01, C 3.14, H 3.20", "guest's_Bader_charge_e": 0.85, "cell's_moment_μB": 0, "atoms_within_3.6_Å_of_the_guest_xyz": "H 0.46 -0.40 -2.64; H 1.97 -1.42 1.23; H -1.66 1.58 -1.53; H -2.19 -1.21 -1.36; H -0.25 -2.77 0.87; H -0.78 -1.57 2.34; H 1.95 0.40 -2.17; H -0.11 1.39 -2.64; H -1.09 -0.84 -2.65; H -1.80 2.35 0.54; C 0.49 0.40 3.07; H 0.22 2.34 2.17; C -0.14 1.56 2.83; C 1.51 -0.33 -2.87; C -2.68 1.20 -1.54; C 2.45 -0.90 2.05; C -2.13 -1.05 -2.43; C 1.84 -0.06 2.90; H 2.15 2.39 1.21; C -2.76 1.08 1.88; C -2.98 -0.24 1.90; H 2.70 -2.32 -0.25"}, "cell 2": {"from_its_crystal_eV": -0.93, "charge_correction_in_that_eV": 0.6, "film's_bonds_changed": {"broken": {"C–H": 1}, "made": {"C–H": 1}}, "neighbours_Å": "H 2.84, H 2.93, H 2.95, H 3.04, H 3.14, H 3.21, H 3.25, C 3.26, C 3.38, C 3.48", "guest's_Bader_charge_e": 0.87, "cell's_moment_μB": 0, "atoms_within_3.6_Å_of_the_guest_xyz": "H -1.04 2.54 0.74; H 1.30 0.58 -2.56; H 0.24 -2.47 1.60; H 3.02 -0.26 -0.14; H -1.67 -2.49 -0.92; H 1.49 2.71 0.85; H 2.54 -1.99 -0.40; C -2.87 -1.46 0.51; C -1.01 3.12 -0.19; H 2.91 1.34 -0.89; C -2.15 -1.98 1.63; C -1.85 -1.08 2.61; H 0.66 -1.71 -2.94; C -2.42 -0.01 -2.50; C -2.70 -2.11 -0.89"}}}}, "doubts": ["Some of these results are doubtful; see the notes after them."], "notes_on_the_results": {"doubts": ["At charge 0 in cell 1, the film ends 0.65 eV lower in r²SCAN once the guest is taken out again, and that gain isn't counted.", "At charge 0 in cell 2, in r²SCAN, r²SCAN+rVV10 and PBEsol, an electron lies in the film, away from the guest.", "At charge 0 in cell 2, in HSE06 and DD-PBE0, much of the spin lies in the film, away from the guest.", "At charge 0 in cell 2, the film ends 0.69 eV lower in r²SCAN once the guest is taken out again, and that gain isn't counted.", "At charge +1 in cell 1, the film ends 0.65 eV lower in r²SCAN once the guest is taken out again, and that gain isn't counted.", "At charge +1 in cell 2, the film ends 0.69 eV lower in r²SCAN once the guest is taken out again, and that gain isn't counted."]}, "run_times": ["the guest's starting places, by geometry alone, 2 runs: 22 to 23 s each on 4 vCPUs (AMD EPYC 9755).", "relaxations with a learned potential, and not DFT, 8 runs (151 atoms): 5 to 30 s each on one shared H100.", "relaxations at each charge, in r²SCAN at the searches' cutoff, in our DFT code, 2 runs (151 atoms): 31 to 52 s each on one H100.", "single points in r²SCAN, then r²SCAN+rVV10, then PBEsol, with the search for lower states, in our DFT code, 6 runs (150 to 151 atoms): 64 to 252 s each on 8 vCPUs (AMD EPYC, AMD EPYC 9755).", "single points in HSE06, then DD-PBE0, with the search for lower states, in our DFT code, 2 runs (150 atoms): 14 s each on one H200.", "relaxations of the film with the guest taken out, in r²SCAN at the searches' cutoff, in our DFT code, 3 runs (150 atoms): 43 to 101 s each on 4 vCPUs (AMD EPYC 9755).", "single points in r²SCAN, with the search for lower states, in our DFT code, 3 runs (150 atoms): 76 to 124 s each on 8 vCPUs (AMD EPYC 9755).", "single points in HSE06, then DD-PBE0, with the search for lower states, in our DFT code, 4 runs (151 atoms): 12 to 32 s each on one H100.", "relaxations at each charge, in r²SCAN at the searches' cutoff, in our DFT code (151 atoms): 100 s on 4 vCPUs (AMD EPYC 9755).", "the free atom in r²SCAN, in our DFT code (1 atoms): 30 s on 8 vCPUs (AMD EPYC).", "the free atom in r²SCAN+rVV10, in our DFT code (1 atoms): 37 s on 8 vCPUs (AMD EPYC).", "the free atom in PBEsol, in our DFT code (1 atoms): 22 s on 8 vCPUs (AMD EPYC).", "the free atom in HSE06, in our DFT code (1 atoms): 32 s on 8 vCPUs (AMD EPYC).", "the free atom in DD-PBE0, in our DFT code (1 atoms): 49 s on 8 vCPUs (AMD EPYC 9755).", "the guest's own crystal, relaxed in r²SCAN, in our DFT code (1 atoms): 26 s on 8 vCPUs (AMD EPYC).", "the guest's own crystal, relaxed in r²SCAN+rVV10, in our DFT code (1 atoms): 19 s on 8 vCPUs (AMD EPYC).", "the guest's own crystal, relaxed in PBEsol, in our DFT code (1 atoms): 12 s on 8 vCPUs (AMD EPYC)."]}